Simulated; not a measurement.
{"formula": "MoP2O7", "space_group": "C2/c", "property": "band gap", "method": {"name": "HSE06, without phonons or spin–orbit coupling", "program": "dft", "known_error": "In our one test on a magnet of a 4d or 5d metal HSE06's gap was about 2 eV wider than the measured one, and in 44 magnetic insulators of 3d metals it missed by 0.7 eV on average."}, "notes": ["HSE06's band edges were sought on its k-mesh, at points where the ground state's bands lie at or near their edges, and where its own levels pointed to a narrower gap. So a place that symmetry doesn't fix is usually taken from those bands, and is only rough.", "An atomic sphere holds only a third to three quarters of a 4d or 5d ion's spin.", "Coordinates of k are in the reciprocal axes of the conventional cell.", "The remaining notes are on the crystal's structure and ground state.", "The gap in r²SCAN+U may be too narrow, but a U on Mo or W can also open a gap in a crystal that is really a metal.", "r²SCAN+U can choose the wrong magnetic order, or give one to a crystal that really has none."], "caution": "Some of these results are doubtful; see the notes after them.", "values": {"band_gap_eV": 1.78, "gap_type": "direct", "valence_top_at": "near k = (0, 0.59, 0)", "conduction_bottom_at": "near k = (0, 0.59, 0)", "least_direct_gap_eV": 1.78, "sizes_of_the_largest_moments_within_atomic_spheres_μB": {"Mo": 1.11}}, "structure": {"cell": {"a": 9.858, "b": 8.254, "c": 13.276, "beta": 111.44}, "sites": [["Mo", "8f", 0.1464, 0.2324, 0.1477], ["P", "8f", 0.1263, 0.0406, 0.9279], ["P", "8f", 0.1657, 0.4173, 0.3678], ["O", "8f", 0.0125, 0.0425, 0.1441], ["O", "8f", 0.0234, 0.3935, 0.3832], ["O", "8f", 0.0963, 0.1851, 0.9886], ["O", "8f", 0.178, 0.4189, 0.8213], ["O", "8f", 0.1994, 0.2765, 0.3042], ["O", "8f", 0.2074, 0.0943, 0.5154], ["O", "8f", 0.2241, 0.0877, 0.8674]], "relaxed_in": "r²SCAN+U (U = 2.7 eV on Mo)", "starting_structure": "a calculated one from the Materials Project"}, "ground_state": {"method": "r²SCAN+U", "program": "dft", "energy_above_hull_meV_per_atom": 14, "band_gap_eV": 1.45, "magnetic_order": "ferromagnetic", "kind_of_order_is_decided_in_this_method": false}, "notes_on_the_results": {"notes": ["Both edges belong to the majority spin.", "HSE06 can hold up moments and open a false gap in a compound of a 4d or 5d metal that is really a metal, as many ruthenates and molybdates are.", "The remaining notes are on the crystal's structure and ground state.", "The crystal lies 14 meV per atom above another structure of this formula, one from the Materials Project in space group P2_1.", "The magnetic order is undecided, since the lowest states are too close to rank with confidence.", "The gap depends on the order: in r²SCAN+U and on the same k-points, another state, with opposed spins and no net moment, has a gap that is 0.15 eV wider."]}, "run_times": {"this_property": ["HSE06 single point with band energies (40 atoms, 18 k-points, bands at 7 k-points, spin-polarised): 2.8 min on 16 vCPUs (Intel Xeon).", "HSE06 single point with band energies (40 atoms, 18 k-points, bands at 7 k-points, spin-polarised): 2.3 min on 32 vCPUs (Intel Xeon).", "PBEsol+U single point, 2 runs (40 atoms, 9 k-points, spin-polarised): 18 to 19 s each on 4 vCPUs (Intel Xeon).", "PBEsol+U search for the lowest filling of the orbitals (40 atoms, 9 k-points, spin-polarised, light settings): 5.6 min on 4 vCPUs (Intel Xeon).", "Together these used 2.4 vCPU-hours."]}}